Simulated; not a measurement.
{"formula": "Ba2CaPd", "space_group": "Pnna", "property": "plasma frequency and Fermi velocity", "method": {"name": "r²SCAN", "program": "The DFT code and BoltzTraP2 26.3.1", "known_error": "In our tests on 28 metals, its plasma frequencies missed the measured ones by 13% in the median and were mostly too high, most of all in the magnets Fe and FeSn, at 1.7 and 2.6 times the measured."}, "notes": ["BoltzTraP2 interpolated the bands from 945 irreducible k-points. The sums over the Fermi surface are at 300 K, without spin–orbit coupling. The plasma frequency is Drude's, unscreened. All electrons are taken to have one mean free path λ, which isn't calculated. Correlations that make electrons heavier are left out."], "values": {"plasma_frequency_eV": 1.38, "rms_fermi_velocity_1e5_m_per_s": 2.9, "resistivity_times_mean_free_path_1e-16_ohm_m2": 81.2, "lowest_plasma_frequency_eV": 1.18, "highest_plasma_frequency_eV": 1.64, "resistivity_times_mean_free_path_along_best_axis_1e-16_ohm_m2": 54.5, "resistivity_times_mean_free_path_along_worst_axis_1e-16_ohm_m2": 113}, "structure": {"cell": {"a": 7.818, "b": 7.235, "c": 12.933}, "sites": [["Ba", "8e", 0.0816, 0.2356, 0.0832], ["Ca", "4d", 0.6108, 0.25, 0.25], ["Pd", "4c", 0.25, 0, 0.9029]], "relaxed_in": "r²SCAN", "starting_structure": "a calculated one from the Alexandria database"}, "ground_state": {"method": "r²SCAN", "program": "dft", "energy_above_hull_meV_per_atom": 23, "magnetic_order": "none"}, "notes_on_the_results": {"notes": ["The plasma frequency is 1.64 eV along b, 1.28 along a and 1.18 along c, with a root mean square of 1.38. On their own k-mesh, these sums have 0.40 states per eV and atom at the Fermi level.", "The resistivity times λ is 54.5 × 10⁻¹⁶ Ω m² along b, 103 along a and 113 along c, with a harmonic mean of 81.2."]}, "run_times": {"this_property": ["r²SCAN single point with band energies, 9 runs (16 atoms, 72 k-points): from 14 s (bands at 28 k-points) to 1.8 min (bands at 945 k-points) on 16 vCPUs, summing to 8.2 min.", "BoltzTraP2, band interpolation and Boltzmann transport, 5 runs (16 atoms, 10 bands): from 2 s (28 irreducible k-points) to 6 s (945 irreducible k-points) on 4 vCPUs (Intel Xeon), summing to 15 s.", "Together these used 2.2 vCPU-hours."]}}